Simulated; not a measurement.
{"formula": "LuAlO3", "space_group": "P6_3/mmc", "property": "electric field gradients and quadrupole couplings", "method": {"name": "r²SCAN", "program": "dft", "known_error": "In our tests on 74 crystals, 83 quadrupole couplings of various elements lay typically 10% from the measured ones, and within 25% four times in five, though small ones can be far off."}, "notes": ["The gradients are for atoms at rest. Vzz is the tensor's principal value of largest size. A coupling is the size of eQVzz/h, for the isotope's tabulated quadrupole moment Q (Stone, IAEA, INDC(NDS)-0833, 2021). A site's number counts its element's sites in the structure's order.", "Spin–orbit coupling is left out, which can move the gradients at and beside Lu. In our tests it moved some heavy elements' by next to nothing, and Bi's in Bi₂Se₃ by over half.", "The remaining notes are on the crystal's structure and ground state.", "The gap in r²SCAN is typically 20 to 30% too narrow, by our tests."], "caution": "The crystal's structure or ground state is in some doubt; see the notes after the results.", "structure": {"cell": {"a": 3.369, "c": 11.483}, "sites": [["Lu", "2a", 0, 0, 0], ["Al", "2c", "1/3", "2/3", 0.25], ["O", "2b", 0, 0, 0.25], ["O", "4f", "1/3", "2/3", 0.0913]], "relaxed_in": "r²SCAN", "starting_structure": "a calculated one from the Alexandria database"}, "values": {"sites": {"Lu": {"Vzz_1e21_V_per_m2": 20.5, "asymmetry": 0.0, "isotope": "175Lu", "quadrupole_coupling_size_MHz": 1726, "highest_NQR_line_MHz": 370}, "Al": {"Vzz_1e21_V_per_m2": -3.91, "asymmetry": 0.0, "Vzz_axis": "along c (towards a neighbouring O)", "isotope": "27Al", "quadrupole_coupling_size_MHz": 13.8, "highest_NQR_line_MHz": 4.15}, "O1": {"Vzz_1e21_V_per_m2": -7.74, "asymmetry": 0.0, "isotope": "17O", "quadrupole_coupling_size_MHz": 4.79, "highest_NQR_line_MHz": 1.44}, "O2": {"Vzz_1e21_V_per_m2": 1.83, "asymmetry": 0.0, "isotope": "17O", "quadrupole_coupling_size_MHz": 1.13, "highest_NQR_line_MHz": 0.339}}}, "ground_state": {"method": "r²SCAN", "program": "dft", "energy_above_hull_meV_per_atom": 83, "magnetic_order": "none"}, "notes_on_the_results": {"notes": ["By Löwdin's projections, Al's p orbital along the axis of Vzz holds 0.46 electrons, and the two across it 0.39 each on average. These counts move charge from anions to cations, so they compare only between sites with like neighbours, and to about 0.03 electron. In our tests an imbalance of under 0.2 electron followed the gradient poorly.", "The remaining notes are on the crystal's structure and ground state.", "Another structure of this formula, one from the Materials Project in space group Pnma, lies 75 meV per atom below the crystal."]}, "run_times": {"this_property": ["r²SCAN single point with electric field gradients (10 atoms, 484 k-points): 10 s on 4 vCPUs (AMD EPYC).", "r²SCAN single point (10 atoms, 484 k-points): 11 s on 4 vCPUs (AMD EPYC).", "Together these used 84 vCPU-seconds."]}}